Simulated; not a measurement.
{"formula": "Rb3La3CeS8", "space_group": "R-3m", "property": "spin–orbit splittings at the band edges", "method": {"name": "r²SCAN with spin–orbit coupling", "program": "dft", "known_error": "In our tests on 11 semiconductors with no atom heavier than tellurium, r²SCAN's split-off energies were typically 5% under the measured ones (in Carrier and Wei, arXiv:cond-mat/0403409), while its gaps are usually too narrow, and its spin splittings have had only one test against measurement (Sakano et al., arXiv:1205.3005)."}, "notes": ["The bands, and so the gap, were made self-consistent with spin–orbit coupling, with no atom moved.", "The crystal has an inversion, which with time reversal keeps every level twofold, so no band's spins are split.", "Coordinates of k are in the reciprocal axes of the conventional cell.", "The remaining notes are on the crystal's structure and ground state.", "r²SCAN leaves the 4f electron of trivalent Ce at the Fermi level, which can make an insulator a metal. A partly filled 4f shell has several states in r²SCAN, and a calculation can end in one that is up to 0.1 eV per atom above the lowest.", "The gap in r²SCAN+rVV10 is typically 20 to 30% too narrow, by our tests."], "caution": "The crystal's structure or ground state is in some doubt; see the notes after the results.", "values": {"r²SCAN_gap_without_the_coupling_eV": 1.57, "r²SCAN_gap_with_the_coupling_eV": 1.48, "valence_top_at": "zone-boundary point k = (0, 0.5, 1)", "conduction_bottom_at": "zone-boundary point k = (0, 0.5, 1)", "valence_spin_splitting_meV": 0, "valence_spin_splitting_coefficient_α_eV_Å": 0, "conduction_spin_splitting_meV": 0, "conduction_spin_splitting_coefficient_α_eV_Å": 0}, "structure": {"cell": {"a": 8.486, "c": 22.986}, "sites": [["Rb", "9d", 0.5, 0, 0.5], ["La", "9e", 0.5, 0, 0], ["Ce", "3a", 0, 0, 0], ["S", "6c", 0, 0, 0.2666], ["S", "18h", 0.1584, 0.8416, 0.0635]], "relaxed_in": "r²SCAN+rVV10", "starting_structure": "a calculated one from the Alexandria database"}, "ground_state": {"method": "r²SCAN+rVV10", "program": "dft", "energy_above_hull_meV_per_atom": 35, "magnetic_order": "none"}, "notes_on_the_results": {"notes": ["Without the coupling, neither edge is a threefold level that lies clear of the other bands, so no split-off energy is given.", "The remaining notes are on the crystal's structure and ground state.", "Its Ce comes out tetravalent, with no moment, which is doubtful in a compound without N, O, F or Cl: in our tests Ce was trivalent in all 30 such compounds that had a gap and a measured structure, though most of their formulas ask for that. So the real crystal, if it exists, may have moments on Ce, and then a narrower gap or none, whatever the method's usual error."]}, "run_times": {"this_property": ["r²SCAN single point, 2 runs (15 atoms): 5 s (25 k-points) and 21 s (108 k-points) on 4 vCPUs.", "r²SCAN single point with band energies, 2 runs (15 atoms, 25 k-points): 5 s (bands at 35 k-points) and 5 s (bands at 29 k-points) on 16 vCPUs (AMD EPYC).", "r²SCAN single point with band energies (15 atoms, 25 k-points, bands at 26 k-points): 13 s on 4 vCPUs (AMD EPYC).", "r²SCAN+SOC single point with band energies (15 atoms, 25 k-points, with a search for the band edges over many further k-points): 12 s on 16 vCPUs (Intel Xeon).", "Together these used 8.5 vCPU-minutes."]}}